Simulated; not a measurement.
{"material": "amorphous WO₃", "defect": "Ta in place of W", "method": "These results are calculated by density functional theory, in the hybrid HSE06 unless a key names another functional. The film is modelled by 6 periodic cells, with no surface, which were chosen from 7 for a low energy and a wide gap. First the learned potential PET-MAD-S 1.6 quenched them from the melt at about 70 K/ps, with springs to keep hot anions from pairing. r²SCAN then aged each by keeping whichever of over 100 local disturbances lowered it, and r²SCAN+rVV10 relaxed it to zero stress. Plain r²SCAN then relaxed its atoms once more. Each site is a random W atom of a cell. The film only relaxes about the defect, and isn't melted or annealed with it, so an impurity that was there during growth may be bonded otherwise. Our plane-wave PAW DFT code relaxed each charge at fixed volume and spin, first in r²SCAN (500 eV) from distorted starts and from the neighbouring charges' structures, and then in HSE06 (450 eV) from the best of those, at Γ. Spin–orbit coupling and zero-point motion are left out. Charged cells have Kumagai and Oba's correction, and vertical levels that of Gake et al., both in our own code, with the film's dielectric constants from perturbation theory in r²SCAN, at Γ in one to three of its cells.", "known_error": "In our tests, mostly on vacancies, H and main-group guests in oxides and nitrides, a site's thermodynamic level in HSE06 moved by 0.05 eV in VASP at the same structures (root mean square), by 0.2 in a cell four times as large, and by 0.2 with 60% more starts, which moved a mean of six sites by 0.1. Most hardly moved, and a few by 1 eV or more. Those starts moved HSE06's vertical levels by 0.4 eV, and formation energies in both HSE06 and r²SCAN by 0.2, apart from two sites in Si₃N₄. Where we compared them, HSE06's gaps of such cells lay from about 1.5 eV under measured ones (SiO₂ and AlN) to about 1 over (Nb₂O₅), so whether a level near an edge is in a real film's gap isn't settled.", "check_against_measurements": "In HSE06, eleven vertical levels in amorphous oxides were 0.9 eV from measured absorption, photoemission and detrapping energies (root mean square), which misses our bar of 0.6, though an absorption also has the attraction that these leave out. The error in a change was 1.2 eV, against 2.1 for predicting none. HSE06's thermodynamic levels in two silicate glasses failed against redox potentials in melts: under 80% of pairs were in order, and changes were worse than predicting none. A melt compensates each charge and these cells don't, and the errors follow the defect's charge, by about 1 eV for each unit.", "warnings": [], "definitions": "A level is the Fermi level at which two relaxed charges are equal in energy, whatever barrier lies between them. A vertical level keeps the atoms of its first charge, and has no attraction between electron and hole. Each method's edges are its own highest filled and lowest empty levels of the same cell with nothing added. They can be tail states, and they and the film's own traps can lie on the miscoordinated atoms that a fast quench leaves. U is the level at which a charge gains an electron less that at which it loses one. It is given only at sites where every carrier is on or beside the defect, and the spin on the Ta changes in both steps with no bond between anions made or broken, so its mean needn't be the difference of the mean levels. A carrier counts as spread if under about half of it lies in a sphere of 15 atoms' volume. So small a cell can't hold a shallow, hydrogen-like state. A state with no unpaired electron is spin-restricted. Each method has its own state of each charge, which is the lowest that it found, except that one with a spread carrier has to be 0.7 eV lower to count, and one with a carrier trapped elsewhere 0.5 eV. Charges that weren't tried can be lower, as the film itself can trap further carriers. A bond is any contact within 0.45 Å of the covalent radii's sum that no third atom bridges at over 80°. Formation energies have the Fermi level at the method's own valence edge, and exchange atoms with bcc Ta and bcc W. They leave out what the glass itself gained, where undoing the defect shows a gain. If the Ta held all the change, its formal valence would be the charge plus 6. An atom's spin or share is that in its Voronoi cell.", "charges_tried": ["0", "−1", "−2", "−3"], "site": "3 of 6", "place_angstrom": [5.43, 5.96, 11.06], "bonds_of_the_W_that_was_there_in_r2scan": "O at 1.69, O at 1.82, O at 1.90, O at 1.94, O at 1.95 Å", "the_host_cells_atoms_by_number_of_bonds_in_r2scan": {"O": {"1": 17, "2": 60, "3": 4}, "W": {"5": 13, "6": 14}}, "structure_before_relaxing_made_from_the_r2scan_host": {"lattice_angstrom": [[13.076, 2.743, 0.456], [2.852, 10.944, 2.184], [0.395, 2.059, 14.539]], "positions_angstrom": {"O1": [8.55, 12.13, 15.22], "O2": [10.51, 5.98, 4.17], "O3": [5.85, 3.83, 6.12], "O4": [2.91, 10.72, 3.11], "O5": [12.76, 9.62, 3.88], "O6": [4.72, 9.64, 12.73], "O7": [7.08, 9.39, 11.33], "O8": [12.87, 6.83, 3.3], "O9": [10.05, 4.89, 6.62], "O10": [13.39, 7.77, 11.85], "O11": [3.62, 7.99, 7.64], "O12": [4.78, 4.95, 12.53], "O13": [14.14, 7.93, 5.31], "O14": [7.73, 2.81, 4.44], "O15": [4.32, 8.75, 2.22], "O16": [5.36, 11.27, 7.78], "O17": [4.28, 4.92, 7.91], "O18": [10.1, 7.51, 7.58], "O19": [7.68, 4.61, 8.01], "O20": [5.98, 8.4, 14.82], "O21": [10.49, 11.22, 4.57], "O22": [10.87, 10.92, 14.27], "O23": [13.02, 7.49, 15.55], "O24": [7.53, 10.27, 8.55], "O25": [6.2, 11.68, 1.29], "O26": [10.71, 8.49, 5.16], "O27": [15.04, 8.64, 7.47], "O28": [14.76, 5.8, 6.96], "O29": [2.77, 11.97, 0.78], "O30": [8.43, 6.86, 5.55], "O31": [8.42, 12.11, 6.99], "O32": [10.35, 10.4, 7.93], "O33": [9.4, 5.57, 13.91], "O34": [11.16, 7.65, 13.64], "O35": [6.84, 6.98, 10.2], "O36": [11.23, 9.99, 1.83], "O37": [4.05, 6.64, 10.38], "O38": [4.61, 10.13, 0.04], "O39": [5.66, 3.57, 2.86], "O40": [11.34, 9.56, 16.38], "O41": [10.44, 7.19, 16.1], "O42": [0.83, 9.67, 4.92], "O43": [7.0, 10.67, 13.68], "O44": [9.21, 9.17, 3.04], "O45": [5.45, 9.0, 9.21], "O46": [8.83, 9.38, 15.59], "O47": [13.3, 12.42, 14.07], "O48": [3.81, 6.3, 5.14], "O49": [15.44, 7.12, 3.03], "O50": [1.76, 12.27, 4.91], "O51": [2.87, 2.23, 1.25], "O52": [5.73, 6.54, 6.66], "O53": [5.84, 4.56, 9.98], "O54": [6.24, 2.3, 8.39], "O55": [7.56, 7.81, 7.87], "O56": [4.88, 6.03, 2.67], "O57": [3.48, 8.89, 4.68], "O58": [11.6, 9.11, 10.33], "O59": [13.94, 6.94, 9.09], "O60": [14.42, 9.64, 10.0], "O61": [1.92, 9.33, 0.82], "O62": [5.92, 7.24, 12.45], "O63": [7.08, 13.35, 13.02], "O64": [12.45, 8.51, 8.16], "O65": [5.74, 9.25, 6.57], "O66": [8.31, 8.07, 13.43], "O67": [9.14, 8.62, 9.79], "O68": [13.09, 9.58, 13.94], "O69": [2.41, 6.97, 3.1], "O70": [7.97, 9.53, 5.87], "O71": [7.37, 4.7, 1.19], "O72": [2.16, 5.14, 13.46], "O73": [14.06, 10.79, 16.21], "O74": [3.77, 3.1, 4.56], "O75": [3.19, 10.45, 9.34], "O76": [5.96, 7.81, 4.36], "O77": [6.43, 11.79, 5.38], "O78": [2.98, 10.42, 6.64], "O79": [14.33, 4.87, 4.31], "O80": [12.19, 6.49, 6.43], "O81": [4.96, 5.92, 14.9], "W82": [13.32, 8.36, 10.1], "W83": [6.05, 2.9, 4.58], "W84": [6.25, 8.97, 13.02], "W85": [6.11, 3.97, 8.11], "W86": [6.86, 12.35, 14.35], "W87": [10.3, 6.44, 6.01], "W88": [4.3, 7.65, 3.67], "W89": [3.29, 2.5, -0.5], "W90": [7.25, 8.71, 9.65], "W91": [13.79, 7.16, 7.08], "W92": [2.29, 10.52, 4.94], "W93": [5.59, 4.89, 1.45], "W94": [12.93, 7.74, 13.76], "W95": [9.77, 10.81, 15.77], "W96": [3.7, 6.34, 6.94], "W97": [1.13, 5.73, 3.07], "W98": [10.63, 8.91, 8.68], "W99": [15.82, 5.36, 3.66], "W100": [10.87, 9.71, 3.89], "W101": [6.96, 7.74, 6.19], "W102": [11.5, 5.9, 2.62], "W103": [9.32, 7.13, 14.56], "W104": [7.03, 10.77, 6.8], "W105": [12.69, 11.17, 15.01], "W106": [3.22, 10.26, 1.34], "W107": [4.17, 9.89, 8.09], "Ta108": [5.43, 5.96, 11.06]}}, "gap_in_hse06_ev": 3.6, "gap_in_r2scan_ev": 2.44, "levels": [{"charges": "0/−1", "above_valence_edge_in_hse06_ev": 0.77, "below_conduction_edge_in_hse06_ev": 2.83, "above_valence_edge_in_r2scan_ev": 0.31, "notes_on_hse06": ["Here the spin changes on the atoms beside the Ta, and hardly on the Ta itself."]}, {"charges": "−1/−2", "above_valence_edge_in_hse06_ev": 3.15, "below_conduction_edge_in_hse06_ev": 0.44, "above_valence_edge_in_r2scan_ev": 2.28, "notes_on_hse06": ["Here a carrier lies mainly on the film's atoms beyond the defect's first neighbours at charge −2, in a trap that the film has anyway or that the defect made."]}, {"charges": "−2/−3", "above_valence_edge_in_hse06_ev": 3.63, "below_conduction_edge_in_hse06_ev": -0.03, "above_valence_edge_in_r2scan_ev": 2.64, "notes_on_hse06": ["Here it lies above the conduction edge, so charge −3 is at best metastable.", "Here a carrier lies mainly on the film's atoms beyond the defect's first neighbours at charge −2 and −3, in a trap that the film has anyway or that the defect made."]}], "vertical_levels": [{"from_charge": "0", "to_charge": "−1", "above_valence_edge_in_hse06_ev": 2.72, "below_conduction_edge_in_hse06_ev": 0.88}], "states_in_hse06": [{"charge": "0", "unpaired_electrons": 1, "carriers": "on or beside the defect", "lowest_of_the_charges_tried_at_fermi_levels": "below 0.77 eV", "formation_energy_in_r2scan_ev": -0.41, "bonds_of_the_added_Ta": "O at 1.85, O at 1.87, O at 1.91, O at 1.96, O at 1.97 Å", "atoms_with_most_spin": [{"atom": "O37", "spin": 0.83, "from_the_added_atom_angstrom": 1.9, "bonds": "Ta at 1.85 Å"}, {"atom": "O53", "spin": 0.18, "from_the_added_atom_angstrom": 1.9, "bonds": "Ta at 1.87, W at 1.97 Å"}], "other_minima": [{"uncorrected_energy_over_this_in_hse06_ev": -0.38, "unpaired_electrons": 1, "carriers": "some trapped elsewhere in the film"}], "unpaired_electrons_tried_in_either_method": [1], "starts": {"HSE06": 3, "r²SCAN": 18}, "largest_force_ev_per_angstrom": 0.038, "relaxed_positions_of_atoms_that_moved_over_0.15_angstrom": {"O1": [8.66, 12.05, 15.0], "O6": [4.54, 9.99, 12.62], "O7": [6.9, 9.43, 11.3], "O9": [10.0, 5.17, 6.72], "O12": [5.13, 4.79, 12.75], "O18": [10.07, 7.83, 7.52], "O19": [7.74, 4.35, 8.13], "O20": [5.9, 8.33, 14.66], "O21": [10.52, 11.26, 4.31], "O22": [11.07, 10.88, 14.13], "O25": [6.39, 11.56, 1.38], "O26": [10.67, 8.56, 5.02], "O32": [10.41, 10.61, 8.19], "O35": [6.98, 6.89, 10.41], "O36": [11.28, 9.91, 1.66], "O37": [3.9, 6.2, 10.34], "O39": [5.8, 3.72, 2.91], "O43": [6.85, 10.61, 13.8], "O44": [9.28, 9.15, 2.82], "O46": [9.08, 9.32, 15.27], "O47": [13.55, 12.36, 14.01], "O54": [6.07, 2.21, 8.36], "O62": [5.36, 7.46, 12.32], "O64": [12.42, 8.6, 8.28], "O66": [8.2, 7.9, 13.23], "O68": [13.25, 9.52, 13.89], "O72": [2.38, 5.01, 13.43], "O80": [12.14, 6.68, 6.47], "W84": [5.97, 9.14, 12.8], "W87": [10.25, 6.67, 6.03], "W88": [3.98, 7.57, 3.53], "W89": [3.45, 2.39, -0.42], "W90": [7.25, 8.47, 9.52], "W95": [9.92, 10.81, 15.56], "W97": [0.94, 5.43, 3.12], "W98": [10.6, 9.06, 8.8], "W100": [10.91, 9.73, 3.71], "W101": [6.8, 7.84, 5.89], "W102": [11.29, 5.77, 2.58], "W103": [9.25, 7.19, 14.4], "W105": [12.88, 11.12, 14.91], "Ta108": [5.5, 5.85, 11.2]}}, {"charge": "−1", "unpaired_electrons": 0, "lowest_of_the_charges_tried_at_fermi_levels": "above 0.77 eV and below 3.15 eV", "formation_energy_in_r2scan_ev": -0.1, "correction_included_in_hse06_ev": 0.06, "bonds_of_the_added_Ta": "O at 1.82, O at 1.86, O at 1.94, O at 1.96, O at 2.08 Å", "other_minima": [{"uncorrected_energy_over_this_in_hse06_ev": 0.21, "unpaired_electrons": 0}], "unpaired_electrons_tried_in_either_method": [0], "starts": {"HSE06": 2, "r²SCAN": 9}, "largest_force_ev_per_angstrom": 0.037, "relaxed_positions_of_atoms_that_moved_over_0.15_angstrom": {"O1": [8.67, 12.02, 14.97], "O3": [6.06, 3.74, 5.95], "O4": [2.62, 10.61, 3.16], "O6": [4.46, 10.08, 12.55], "O7": [6.93, 9.48, 11.31], "O8": [12.83, 6.84, 3.5], "O9": [10.12, 5.17, 6.81], "O10": [13.2, 7.61, 11.94], "O11": [3.59, 8.16, 7.59], "O12": [4.5, 5.12, 12.27], "O13": [14.18, 8.01, 5.47], "O14": [7.72, 2.84, 4.03], "O15": [4.21, 8.71, 2.37], "O17": [4.42, 4.66, 7.63], "O18": [10.1, 7.87, 7.57], "O19": [7.81, 4.42, 7.93], "O20": [5.75, 8.4, 14.57], "O21": [10.49, 11.24, 4.27], "O22": [11.07, 10.84, 14.14], "O23": [12.93, 7.42, 15.71], "O25": [6.57, 11.75, 1.24], "O26": [10.64, 8.56, 5.04], "O27": [15.14, 8.61, 7.72], "O29": [2.66, 11.85, 0.93], "O31": [8.5, 12.11, 6.83], "O32": [10.47, 10.67, 8.18], "O33": [9.29, 5.49, 14.09], "O34": [11.11, 7.52, 13.79], "O36": [11.26, 9.84, 1.67], "O37": [4.09, 6.45, 9.38], "O38": [4.68, 10.29, 0.3], "O39": [5.53, 3.64, 2.71], "O41": [10.27, 7.11, 16.29], "O42": [0.77, 9.63, 5.19], "O43": [6.8, 10.64, 13.75], "O44": [9.25, 9.11, 2.82], "O46": [9.08, 9.29, 15.26], "O47": [13.58, 12.18, 13.99], "O48": [3.81, 6.4, 5.4], "O52": [5.74, 6.66, 6.89], "O53": [5.88, 4.49, 9.81], "O54": [6.31, 2.14, 8.28], "O58": [11.57, 9.18, 10.5], "O59": [13.85, 6.96, 9.21], "O60": [14.41, 9.57, 10.36], "O61": [2.01, 9.14, 0.78], "O62": [5.21, 7.56, 12.07], "O63": [6.97, 13.25, 12.95], "O64": [12.46, 8.66, 8.35], "O66": [8.23, 7.79, 13.21], "O67": [9.13, 8.78, 9.87], "O68": [13.2, 9.38, 13.98], "O69": [2.38, 6.89, 3.24], "O71": [7.26, 4.92, 1.16], "O72": [2.07, 4.87, 13.47], "O76": [5.94, 7.68, 4.47], "O79": [14.39, 4.83, 4.14], "O80": [12.17, 6.73, 6.53], "O81": [4.97, 5.94, 14.74], "W82": [13.24, 8.36, 10.27], "W83": [6.07, 2.91, 4.37], "W84": [5.83, 9.12, 12.74], "W85": [6.23, 3.81, 8.0], "W87": [10.27, 6.67, 6.08], "W88": [3.95, 7.43, 3.86], "W91": [13.79, 7.23, 7.24], "W93": [5.48, 5.03, 1.3], "W94": [12.9, 7.49, 13.88], "W95": [9.91, 10.79, 15.56], "W96": [3.79, 6.33, 7.36], "W97": [0.91, 5.42, 3.19], "W98": [10.65, 9.12, 8.82], "W100": [10.88, 9.7, 3.71], "W101": [6.82, 7.81, 6.03], "W102": [11.24, 5.74, 2.63], "W105": [12.89, 10.98, 14.93], "W106": [3.23, 10.03, 1.5], "Ta108": [5.26, 6.01, 10.7]}}, {"charge": "−2", "unpaired_electrons": 1, "carriers": "some trapped elsewhere in the film", "lowest_of_the_charges_tried_at_fermi_levels": "above 3.15 eV", "formation_energy_in_r2scan_ev": 2.19, "correction_included_in_hse06_ev": 0.09, "bonds_of_the_added_Ta": "O at 1.82, O at 1.86, O at 1.93, O at 1.96, O at 2.08 Å", "atoms_with_most_spin": [{"atom": "W87", "spin": 0.53, "from_the_added_atom_angstrom": 6.8, "bonds": "O at 1.67, O at 1.95, O at 1.98, O at 1.99, O at 1.99, O at 2.22 Å"}], "unpaired_electrons_tried_in_either_method": [1], "starts": {"HSE06": 3, "r²SCAN": 10}, "largest_force_ev_per_angstrom": 0.021, "relaxed_positions_of_atoms_that_moved_over_0.15_angstrom": {"O1": [8.66, 12.03, 14.97], "O3": [6.05, 3.75, 5.95], "O4": [2.63, 10.63, 3.16], "O6": [4.47, 10.09, 12.56], "O7": [6.92, 9.49, 11.31], "O8": [12.83, 6.84, 3.46], "O9": [10.14, 5.1, 6.71], "O10": [13.22, 7.62, 11.93], "O11": [3.57, 8.16, 7.58], "O12": [4.52, 5.12, 12.26], "O14": [7.69, 2.85, 4.0], "O15": [4.2, 8.72, 2.37], "O17": [4.41, 4.66, 7.64], "O18": [10.13, 7.87, 7.6], "O19": [7.81, 4.45, 7.91], "O20": [5.75, 8.4, 14.57], "O21": [10.49, 11.24, 4.26], "O22": [11.04, 10.86, 14.13], "O23": [12.94, 7.42, 15.66], "O25": [6.56, 11.75, 1.22], "O26": [10.64, 8.57, 5.04], "O27": [15.15, 8.62, 7.72], "O29": [2.67, 11.85, 0.9], "O31": [8.48, 12.11, 6.83], "O32": [10.48, 10.67, 8.14], "O33": [9.26, 5.48, 14.08], "O34": [11.09, 7.51, 13.75], "O36": [11.26, 9.85, 1.67], "O37": [4.1, 6.47, 9.38], "O38": [4.68, 10.27, 0.3], "O39": [5.49, 3.61, 2.68], "O41": [10.26, 7.11, 16.24], "O42": [0.76, 9.67, 5.2], "O43": [6.81, 10.63, 13.75], "O44": [9.25, 9.11, 2.82], "O46": [9.06, 9.3, 15.27], "O47": [13.56, 12.18, 13.98], "O48": [3.8, 6.4, 5.39], "O51": [2.99, 2.26, 1.15], "O52": [5.73, 6.65, 6.88], "O53": [5.9, 4.51, 9.8], "O54": [6.33, 2.17, 8.28], "O58": [11.56, 9.17, 10.52], "O59": [13.82, 6.97, 9.23], "O60": [14.42, 9.6, 10.38], "O61": [2.0, 9.15, 0.79], "O62": [5.22, 7.57, 12.08], "O63": [6.97, 13.24, 12.94], "O64": [12.52, 8.75, 8.36], "O66": [8.22, 7.8, 13.23], "O67": [9.13, 8.79, 9.88], "O68": [13.17, 9.38, 13.95], "O69": [2.39, 6.87, 3.22], "O71": [7.25, 4.91, 1.17], "O72": [2.09, 4.89, 13.45], "O76": [5.9, 7.7, 4.45], "O79": [14.4, 4.83, 4.1], "O80": [12.2, 6.72, 6.59], "O81": [4.96, 5.95, 14.72], "W82": [13.25, 8.39, 10.27], "W83": [6.04, 2.91, 4.36], "W84": [5.84, 9.12, 12.74], "W85": [6.23, 3.83, 7.99], "W87": [10.28, 6.65, 6.09], "W88": [3.95, 7.45, 3.86], "W89": [3.34, 2.53, -0.65], "W91": [13.8, 7.21, 7.24], "W93": [5.47, 5.02, 1.3], "W94": [12.89, 7.49, 13.86], "W95": [9.91, 10.78, 15.56], "W96": [3.79, 6.34, 7.35], "W97": [0.92, 5.42, 3.18], "W98": [10.68, 9.13, 8.79], "W99": [15.91, 5.31, 3.54], "W100": [10.89, 9.7, 3.71], "W101": [6.82, 7.8, 6.02], "W102": [11.23, 5.77, 2.63], "W105": [12.87, 10.97, 14.92], "W106": [3.22, 10.04, 1.5], "Ta108": [5.28, 6.02, 10.69]}}, {"charge": "−3", "unpaired_electrons": 2, "carriers": "some trapped elsewhere in the film", "formation_energy_in_r2scan_ev": 4.82, "correction_included_in_hse06_ev": 0.23, "bonds_of_the_added_Ta": "O at 1.79, O at 1.87, O at 1.94, O at 1.97, O at 2.08 Å", "atoms_with_most_spin": [{"atom": "W87", "spin": 0.55, "from_the_added_atom_angstrom": 6.8, "bonds": "O at 1.67, O at 1.95, O at 1.98, O at 1.98, O at 2.00, O at 2.20 Å"}, {"atom": "W88", "spin": 0.53, "from_the_added_atom_angstrom": 7.2, "bonds": "O at 1.77, O at 1.88, O at 1.96, O at 1.99, O at 2.03, O at 2.06 Å"}], "other_minima": [{"uncorrected_energy_over_this_in_hse06_ev": 0.04, "unpaired_electrons": 0}], "unpaired_electrons_tried_in_either_method": [0, 2], "starts": {"HSE06": 4, "r²SCAN": 14}, "largest_force_ev_per_angstrom": 0.018, "relaxed_positions_of_atoms_that_moved_over_0.15_angstrom": {"O1": [8.64, 11.94, 15.05], "O3": [6.05, 3.8, 5.88], "O4": [2.59, 10.66, 3.09], "O6": [4.4, 10.13, 12.58], "O7": [6.89, 9.5, 11.34], "O8": [12.84, 6.83, 3.47], "O9": [10.16, 5.08, 6.73], "O10": [13.21, 7.67, 11.92], "O11": [3.56, 8.19, 7.6], "O12": [4.49, 5.12, 12.23], "O13": [14.18, 7.96, 5.45], "O14": [7.68, 2.86, 3.95], "O17": [4.38, 4.68, 7.59], "O18": [10.12, 7.85, 7.63], "O19": [7.77, 4.49, 7.86], "O20": [5.77, 8.36, 14.5], "O21": [10.48, 11.21, 4.27], "O22": [11.02, 10.83, 14.15], "O25": [6.61, 11.76, 1.23], "O27": [15.1, 8.63, 7.74], "O28": [14.72, 5.82, 7.12], "O29": [2.65, 11.86, 0.83], "O30": [8.36, 6.92, 5.67], "O31": [8.48, 12.13, 6.84], "O32": [10.45, 10.66, 8.12], "O33": [9.34, 5.41, 14.11], "O34": [11.12, 7.51, 13.76], "O36": [11.25, 9.82, 1.7], "O37": [4.08, 6.47, 9.37], "O38": [4.69, 10.35, 0.28], "O39": [5.46, 3.57, 2.63], "O40": [11.43, 9.41, 16.33], "O41": [10.3, 7.06, 16.26], "O42": [0.78, 9.64, 5.17], "O43": [6.76, 10.63, 13.75], "O44": [9.26, 9.03, 2.87], "O46": [9.06, 9.22, 15.28], "O47": [13.52, 12.2, 14.01], "O48": [3.78, 6.45, 5.43], "O52": [5.76, 6.67, 6.91], "O53": [5.88, 4.52, 9.77], "O54": [6.27, 2.21, 8.2], "O56": [4.93, 6.11, 2.55], "O58": [11.55, 9.21, 10.51], "O59": [13.79, 6.97, 9.25], "O60": [14.4, 9.65, 10.36], "O61": [2.01, 9.15, 0.75], "O62": [5.11, 7.61, 12.01], "O64": [12.49, 8.76, 8.36], "O66": [8.32, 7.71, 13.18], "O67": [9.11, 8.82, 9.9], "O68": [13.19, 9.41, 13.94], "O69": [2.42, 6.87, 3.21], "O71": [7.27, 4.86, 1.14], "O72": [2.07, 4.87, 13.43], "O76": [5.91, 7.7, 4.46], "O78": [2.99, 10.57, 6.68], "O79": [14.41, 4.84, 4.11], "O80": [12.2, 6.71, 6.61], "O81": [4.95, 5.94, 14.68], "W82": [13.23, 8.44, 10.26], "W83": [6.03, 2.92, 4.33], "W84": [5.75, 9.14, 12.72], "W85": [6.18, 3.89, 7.95], "W87": [10.27, 6.63, 6.1], "W88": [4.0, 7.46, 3.74], "W89": [3.34, 2.53, -0.66], "W91": [13.8, 7.21, 7.27], "W93": [5.5, 4.99, 1.27], "W94": [12.92, 7.5, 13.86], "W95": [9.91, 10.7, 15.6], "W96": [3.75, 6.36, 7.25], "W97": [0.93, 5.4, 3.19], "W98": [10.64, 9.13, 8.8], "W99": [15.92, 5.3, 3.53], "W100": [10.89, 9.66, 3.73], "W101": [6.82, 7.8, 6.02], "W102": [11.26, 5.7, 2.65], "W105": [12.86, 10.96, 14.94], "W106": [3.21, 10.07, 1.46], "Ta108": [5.24, 6.03, 10.66]}}]}